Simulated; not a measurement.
{"material": "amorphous Hf₇₄Mg₁₉Al₇ oxide", "nominal_atomic_percent": {"Al": 2.52, "Hf": 26.67, "Mg": 6.85, "O": 63.96}, "how_its_cells_were_made": "The learned potential PET-MAD-S 1.6 cooled 6 melts of about 100 atoms (starting temperature 4200 to 4500 K) at 92 to 98 K/ps, with its pressure corrected to DFT's, to 45% of their starting temperature, and then to 300 K in a few ps. VASP, in r²SCAN+rVV10 without spin, then relaxed each glass's atoms and volume at 0 K. Springs kept the hot anions from pairing. So fast a quench leaves more disorder than a real glass has, and the composition may really crystallise or unmix.", "cell": "Number 2 of 6. One cell's values scatter about the glass's.", "atoms_in_the_cell": {"Al": 2, "Hf": 27, "Mg": 7, "O": 64}, "structure": {"method": "A learned potential's quench, last relaxed in r²SCAN+rVV10 by our DFT code.", "cubic_cell_side_angstrom": 10.649, "positions_angstrom": {"Al": [[5.47, 2.2, 2.13], [4.61, 8.24, 5.54]], "Hf": [[8.31, 4.96, 7.28], [7.87, 6.83, 9.89], [2.6, 3.9, 9.32], [7.89, 8.85, 7.37], [5.7, 4.4, 10.02], [2.23, 0.15, 5.54], [10.51, 0.17, 7.72], [8.85, 5.52, 4.3], [7.96, 3.73, 1.83], [2.43, 1.94, 2.23], [3.02, 6.61, 0.05], [2.01, 8.01, 3.24], [6.07, 6.93, 2.45], [10.55, 10.6, 3.19], [9.44, 7.63, 2.07], [0.03, 1.62, 10.58], [7.91, 2.15, 4.77], [7.34, 9.3, 4.22], [7.65, 10.03, 0.41], [1.65, 3.2, 5.61], [4.39, 9.74, 1.3], [2.82, 9.48, 8.48], [2.93, 6.0, 6.66], [5.06, 1.04, 5.97], [7.77, 1.9, 8.37], [5.3, 4.68, 4.71], [0.06, 7.91, 5.93]], "Mg": [[0.32, 6.84, 8.91], [0.39, 9.16, 0.0], [4.83, 1.09, 9.17], [3.42, 4.73, 2.31], [0.75, 5.17, 3.03], [5.36, 6.92, 7.96], [10.09, 4.98, 0.12]], "O": [[9.85, 7.43, 0.03], [4.46, 7.68, 1.15], [9.36, 0.86, 4.43], [0.83, 0.84, 1.63], [1.33, 5.39, 10.11], [4.57, 5.9, 3.24], [2.92, 9.63, 2.59], [4.31, 3.13, 3.05], [3.31, 1.91, 5.48], [8.49, 2.95, 6.63], [4.13, 10.01, 9.98], [1.04, 10.59, 9.35], [9.62, 5.51, 2.14], [8.88, 8.88, 5.51], [3.82, 4.77, 0.38], [1.91, 4.04, 7.43], [9.83, 1.85, 8.78], [6.26, 8.8, 6.23], [1.91, 8.07, 9.82], [6.07, 1.19, 7.65], [3.54, 0.42, 7.55], [0.08, 7.04, 3.89], [1.86, 2.48, 10.54], [2.85, 7.5, 5.0], [7.07, 3.86, 8.59], [9.54, 10.52, 0.21], [5.8, 6.41, 9.82], [8.84, 3.57, 3.7], [7.25, 5.1, 5.51], [4.05, 9.98, 5.22], [3.23, 4.54, 5.26], [8.49, 0.15, 7.47], [7.38, 6.8, 7.83], [1.5, 1.3, 3.94], [7.43, 8.9, 9.4], [6.99, 0.99, 10.09], [4.95, 6.29, 6.07], [9.91, 8.53, 7.87], [0.85, 1.43, 6.53], [0.46, 8.81, 1.97], [4.41, 3.03, 9.17], [2.12, 6.42, 1.96], [9.47, 6.21, 6.12], [7.1, 2.05, 2.78], [9.57, 3.1, 0.68], [5.9, 2.81, 5.31], [8.76, 9.58, 2.67], [0.36, 4.42, 4.79], [1.18, 6.79, 7.14], [6.24, 10.0, 1.9], [7.96, 7.27, 3.55], [7.53, 7.8, 1.09], [0.91, 9.42, 4.5], [4.21, 1.17, 1.44], [9.38, 5.55, 8.94], [6.14, 3.24, 0.89], [1.77, 3.71, 2.4], [3.58, 5.76, 8.63], [6.69, 0.41, 4.85], [6.87, 5.07, 3.01], [7.68, 5.13, 0.32], [3.86, 8.13, 7.39], [5.58, 8.24, 3.88], [1.36, 9.52, 6.92]]}}, "density": {"method": "The volume that VASP's r²SCAN+rVV10 gave after the learned potential's quench.", "known_error": "It was 4% from the measured density (root mean square) in 45 oxide glasses and dense films.", "g_per_cm3": 8.34}, "thermal_conductivity": {"method": "Calculated by the harmonic theory of Allen and Feldman, in r²SCAN+rVV10 without spin, by our plane-wave PAW DFT code. That relaxed the cell's atoms again at its volume, to 0.003 eV/Å, and found its force constants by perturbation theory, at 500 eV and Γ. They were interpolated to 4×4×4 wavevectors, with the long-ranged forces of the Born charges. A mode's diffusivity sums its couplings to the others by the heat flux, and we gave that sum's delta function a Gaussian's standard deviation of 1.2 meV, which is four spacings of the lower half of the modes. The modes have Bose–Einstein statistics, and the structure is frozen at every temperature. Anharmonicity, the long free paths of sound waves, any electrons' heat and a film's interfaces are left out.", "known_error": "It usually reads low, and it failed its check on films. For about 55 bulk oxide glasses at room temperature, it gave a median 0.8 of the measured value, and 0.65 to 1.1 for eight in ten. About a quarter of those were measured as diffusivities, which we multiplied by our own heat capacities. For 19 oxide and nitride films the median was 0.8 too, but that range was 0.5 to 1.6, and it predicted the changes between one laboratory's films no better than assuming none. In–Zn and In–Ga–Zn oxides read 0.45 to 0.75, and no oxide of Hf or Zr could be checked. Other temperatures are nearly unchecked, and the cold values can be much lower still, as Si₃N₄'s was at 100 K.", "at_300_k_w_per_m_k": 0.842, "along_x_y_and_z_at_300_k_w_per_m_k": [0.815, 0.848, 0.861], "by_temperature_w_per_m_k": {"100 K": 0.404, "150 K": 0.563, "200 K": 0.686, "250 K": 0.776, "300 K": 0.842, "400 K": 0.924, "500 K": 0.97, "600 K": 0.997}}, "dielectric_response": {"method": "Perturbation theory in r²SCAN+rVV10 by our DFT code, on a shifted 2×2×2 mesh, with the ions' part from the harmonic modes at Γ. One soft mode can dominate that part in a cell.", "known_error": "These weren't themselves checked against measurements. In 356 oxide cells both constants were a median 2% above those of a method in VASP, whose static constant erred by about 25% against measured oxides. That one was 1.6 to 1.8 times too high for five of nine films with much La or Zr, and only 0.4 to 0.6 of the four highest measured constants, those of Nb₂O₅, SrTa₂O₆, LaLuO₃ and a bismuth borate.", "electronic_dielectric_constant": 4.09, "static_dielectric_constant": 21.3, "mean_born_charges_e": {"Al": 3.12, "Hf": 4.9, "Mg": 2.18, "O": -2.4}}, "run_times": ["r²SCAN+rVV10 relaxation, perturbation theory with a field and Allen–Feldman sums in our DFT code (100 atoms): 735 s on 16 vCPUs (AMD EPYC)."]}